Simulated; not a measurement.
{"formula": "KNpCl5", "space_group": "C2/c", "property": "magnetic ground state among collinear orders", "method": {"name": "r²SCAN+U (U = 1 eV on Np)", "program": "dft", "known_error": "Our tests don't give its error for the magnetic order of a compound of Np or Pu, and it can choose the wrong order, or give one to a crystal that really has none."}, "notes": ["The moments are spins alone, and a site's is that within a sphere whose radius is about 0.4 of its atom's shortest bond.", "A label such as Cl3 counts that element's sites, in the structure's order.", "The values with spin–orbit coupling rest on a further run, with no atom moved and the spins started along c. All the others leave it out. A small change in an actinide's spin doesn't show that the coupling matters little.", "The moments on neptunium are the spins alone, without the orbital moment, which opposes the spin and is usually as large or larger. The real moments on neptunium, and their order, may be quite different, or they may vanish.", "With spin–orbit coupling a gap in r²SCAN+U is usually too narrow, so it needn't be nearer the real one than the gap without."], "caution": "Some of these results are doubtful; see the notes after them.", "values": {"magnetic_order": "antiferromagnetic", "kind_of_order_is_decided_in_this_method": false, "net_moment_μB_per_formula_unit": 0.0, "site_moments_μB": {"Np": [2.85, -2.85], "Cl3": [0.03, -0.03]}, "with_spin_orbit": {"sizes_of_spin_moments_μB": {"Np": 2.7}}, "without_it_on_the_same_k_points": {"sizes_of_spin_moments_μB": {"Np": 2.85}}, "list_of_orders": [{"order": "spins opposed in all of the Np–Np pairs at 5.31 Å and all at 7.30 Å", "energy_meV_per_magnetic_atom": -0.5}, {"order": "the ground state's order (spins opposed in all of the Np–Np pairs at 5.31 Å and none at 7.30 Å)", "energy_meV_per_magnetic_atom": -0.4}, {"order": "spins opposed in half of the Np–Np pairs at 5.31 Å and none at 7.30 Å", "energy_meV_per_magnetic_atom": -0.4}, {"order": "spins opposed in half of the Np–Np pairs at 5.31 Å and all at 7.30 Å", "energy_meV_per_magnetic_atom": -0.3}, {"order": "parallel spins", "energy_meV_per_magnetic_atom": 0}]}, "structure": {"cell": {"a": 11.981, "b": 8.342, "c": 10.616, "beta": 113.72}, "sites": [["K", "4e", 0, 0.4676, 0.25], ["Np", "4a", 0, 0, 0], ["Cl", "4e", 0, 0.0742, 0.25], ["Cl", "8f", 0.0757, 0.2906, 1], ["Cl", "8f", 0.2185, 0.1024, 0.6198]], "relaxed_in": "r²SCAN+U (U = 1 eV on Np)", "starting_structure": "a calculated one from the Alexandria database"}, "ground_state": {"method": "r²SCAN+U", "program": "dft", "energy_above_hull_meV_per_atom": 27}, "notes_on_the_results": {"notes": ["By their coarse meshes of k-points, the list's energies can be several meV off.", "The lowest orders that were compared lie within 1 meV per magnetic atom of each other, so in this method the crystal would order only below about 10 K, if at all, unless other pairs of spins couple more strongly.", "The magnetic order is undecided, since the lowest states are too close to rank with confidence. One of them has a net moment of 3.0 μB per formula unit, and the values are for another. Spins are opposed in all of the Np–Np pairs at 5.31 Å and in none at 7.30 Å. The spins form alternating (001) layers, 4.9 Å apart. The pairs that Cl bridges at over 140° are Np–Cl–Np at 5.31 Å (154°), all opposed.", "This is the lowest state found from eight collinear starts. The list's distances and energies, per Np, are from rougher runs with fewer k-points, on the structure relaxed from parallel spins. With the full k-points, and relaxed only where that promised a gain, this state lies 0.2 meV per Np below parallel spins. Relaxing this order promised next to no gain, so its structure is the one to which the parallel start relaxed. The order that is lowest in the list has no final run to set against this one, so the pattern of the opposed spins is in doubt. The gap depends on the order: in r²SCAN+U and on the same k-points, another state, with a net moment of 3.0 μB per formula unit, has a gap that is 0.16 eV narrower. The list leaves out further states, from −0.2 up.", "The electrons with a U may settle in several states, and this is the lowest that a search found in this cell."]}}